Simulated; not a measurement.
{"formula": "C18H20N8O2Pd", "space_group": "P-1", "property": "refractive index and optical absorption", "method": {"name": "r²SCAN+rVV10 by independent particles, moved to HSE06's gap, without excitons, local fields, phonons or spin–orbit coupling", "program": "dft", "known_error": "In our tests on three crystals of molecules or rare-gas atoms the refractive index was 6 to 9% too high, partly because their relaxed cells are denser than the measured ones."}, "notes": ["If this gap lies between the filled and the empty d levels of Pd, excitations within that shell can absorb light far below it.", "The onsets rest on HSE06's gap, which is too narrow in such crystals, and leave out excitons, which lower a real edge and so take back much of that error, or reverse it. In our two tests, that gap lay 0.3 and 0.4 eV above the measured edge of absorption.", "The remaining notes are on the crystal's structure and ground state.", "In a crystal of molecules, the gap in r²SCAN+rVV10 was typically 35 to 45% narrower than by G₀W₀ in our tests."], "caution": "Some of these results are doubtful; see the notes after them.", "values": {"refractive_index_at_long_wavelengths": 1.75, "electronic_permittivity": 3.06, "refractive_index_at_589_nm": 1.78, "refractive_index_at_589_nm_by_polarisation": {"at 28° from a": 1.63, "at 4° from b": 1.81, "at 30° from c": 1.9}, "birefringence_at_long_wavelengths": 0.251, "birefringence_at_589_nm": 0.279, "abbe_number": 28, "onset_of_direct_absorption_at_1_per_μm_eV": 4.58, "onset_above_band_gap_eV": 0.74, "onset_of_direct_absorption_at_10_per_μm_eV": 4.7, "direct_absorption_at_589_nm_per_μm": 0, "efficiency_of_an_ideal_solar_cell_0.5_μm_thick_by_direct_absorption_percent": 0.0}, "structure": {"cell": {"a": 4.487, "b": 10.448, "c": 10.755, "alpha": 68.66, "beta": 79.2, "gamma": 89.11}, "sites": [["Pd", "1a", 0, 0, 0], ["C", "2i", 0.105, 0.1807, 0.8502], ["C", "2i", 0.1507, 0.8567, 0.594], ["C", "2i", 0.1649, 0.6463, 0.5396], ["C", "2i", 0.24, 0.0534, 0.1127], ["C", "2i", 0.2633, 0.7987, 0.4846], ["C", "2i", 0.3002, 0.6443, 0.7504], ["C", "2i", 0.3228, 0.6129, 0.9879], ["C", "2i", 0.4036, 0.5692, 0.8784], ["C", "2i", 0.4195, 0.5444, 0.1088], ["O", "2i", 0.4152, 0.1819, 0.5459], ["N", "2i", 0.1676, 0.2852, 0.7591], ["N", "2i", 0.2476, 0.5776, 0.6722], ["N", "2i", 0.2623, 0.7769, 0.7167], ["N", "2i", 0.3851, 0.0815, 0.1789], ["H", "2i", 0.0807, 0.3656, 0.4521], ["H", "2i", 0.0973, 0.1475, 0.3837], ["H", "2i", 0.1665, 0.8526, 0.3947], ["H", "2i", 0.1798, 0.6989, 0.9797], ["H", "2i", 0.2358, 0.963, 0.5632], ["H", "2i", 0.2388, 0.4719, 0.7098], ["H", "2i", 0.2784, 0.5977, 0.4705], ["H", "2i", 0.3632, 0.8296, 0.7644], ["H", "2i", 0.3398, 0.2053, 0.6254], ["H", "2i", 0.3525, 0.5791, 0.1928]], "relaxed_in": "r²SCAN+rVV10", "starting_structure": "a measured one from the Crystallography Open Database"}, "ground_state": {"method": "r²SCAN+rVV10", "program": "dft", "energy_above_hull_meV_per_atom": 208, "magnetic_order": "none"}, "notes_on_the_results": {"notes": ["Every transition is moved up by 1.09 eV, which makes the least direct gap 4.11 eV, as in HSE06. The band gap in HSE06 is 3.84 eV, and without phonons nothing is absorbed between the two.", "The transition across r²SCAN+rVV10's least direct gap, at Γ, is forbidden or nearly so: its Kane energy 2|p|²/m is under 0.01 eV. The first transition at that point whose mean Kane energy is 1 eV or more lies 1.08 eV higher.", "Direct absorption that is under 1 per μm, but can still matter in a thick piece, begins at the least direct gap of 4.11 eV.", "Some polarisation reaches 1 per μm at 4.15 eV, but from 4.23 to 4.56 eV none does, and only at 4.74 eV do they all. The first polarisation lies at 6° from b and the last at 14° from a, 73° apart. In between, the strongest absorption falls back to 0.00 per μm, at 4.39 eV.", "Up to 11 eV, the mean ε₂, smoothed by 0.1 eV, has 5 peaks, of which the lowest in energy and the most prominent are 3.0 at 5.3 eV, 3.5 at 6.5 eV, 2.3 at 7.7 eV and 3.2 at 8.6 eV.", "A weaker band lies below the main absorption, and the onset at 1 per μm may be either's."]}, "run_times": {"this_property": ["HSE06 single point with band energies (49 atoms, 20 k-points, bands at 6 k-points): 34 s on 16 vCPUs (AMD EPYC).", "r²SCAN+rVV10 single point with independent-particle optics (49 atoms, 48 k-points, 201 bands, k·p interpolation between the k-points): 36 s on 16 vCPUs (AMD EPYC).", "r²SCAN+rVV10 single point with independent-particle optics (49 atoms, 48 k-points, 1 k-point for the optics, 73 empty bands): 31 s on 16 vCPUs (AMD EPYC).", "Together these used 27 vCPU-minutes."]}}